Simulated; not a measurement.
{"formula": "HfTaCr", "space_group": "Imma", "property": "magnetic ordering temperature, exchange couplings and magnons", "method": {"name": "r²SCAN linear response, with a classical Monte Carlo", "program": "The DFT code and UppASD 6.0.2"}, "notes": ["The spins are turned slightly, with all the electrons free to relax, and the energy is mapped on E = −Σ J e·e over pairs of unit vectors, so a positive J favours parallel spins.", "The Curie–Weiss temperature is much rougher than an ordering temperature, and can have the wrong sign where couplings compete.", "A coupling's neighbours are the number of such pairs that an atom of its first site has, on average.", "The values leave out spin–orbit coupling.", "The remaining notes are on the crystal's structure and ground state.", "r²SCAN puts the magnetic metals Cr, Fe and Co too low in energy beside many of their compounds, so one that has been made can seem unstable, most of all where that element is among its competing phases.", "r²SCAN can give a metal moments that are too large, or that the real one lacks, and can choose the wrong order."], "caution": "Some of these results are doubtful; see the notes after them.", "structure": {"cell": {"a": 5.233, "b": 5.535, "c": 7.397}, "sites": [["Hf", "4e", 0, 0.25, 0.6243], ["Ta", "4a", 0, 0, 0], ["Cr", "4c", 0.25, 0.25, 0.25]], "relaxed_in": "r²SCAN", "starting_structure": "a guess, made by putting other elements into a structure that a learned potential had relaxed, and scaling its cell"}, "values": {"neel_temperature_K": 419, "mean_field_temperature_K": 969, "curie_weiss_temperature_K": -706, "model_keeps_the_order": true, "magnon_bandwidth_meV": 416, "fastest_magnon_speed_km_per_s": 150, "slowest_magnon_speed_km_per_s": 26, "mean_spins_with_what_they_induce_μB": {"Cr": 1.21}, "chief_couplings": [{"pair": "Cr–Cr", "distance_Å": 2.62, "neighbours": 2, "spins": "opposed", "J_meV": -117.2}, {"pair": "Cr–Cr", "distance_Å": 4.62, "neighbours": 4, "spins": "opposed", "J_meV": 2.0}, {"pair": "Cr–Cr", "distance_Å": 5.23, "neighbours": 2, "spins": "parallel", "J_meV": -8.0}, {"pair": "Cr–Cr", "distance_Å": 5.31, "neighbours": 4, "spins": "parallel", "J_meV": 6.7}, {"pair": "Cr–Cr", "distance_Å": 5.31, "neighbours": 4, "spins": "parallel", "J_meV": -1.6}, {"pair": "Cr–Cr", "distance_Å": 5.54, "neighbours": 2, "spins": "parallel", "J_meV": 5.4}, {"pair": "Cr–Cr", "distance_Å": 6.12, "neighbours": 4, "spins": "opposed", "J_meV": 2.7}]}, "ground_state": {"method": "r²SCAN", "program": "dft", "energy_above_hull_meV_per_atom": 65, "magnetic_order": "antiferromagnetic"}, "notes_on_the_results": {"notes": ["In this calculation it is a metal.", "All of one atom's couplings add up to: Cr +250 meV. In such a sum each counts as positive where it favours this order. The model fades them out between 12 and 24 Å, and each sum is of the faded ones, though the chief couplings are given whole. In the model, parallel spins lie 216 meV per spin above this order, with the structure held.", "In the model this order is stable against every small turn, so no spiral, canting or other order lies lower.", "The magnons are from linear spin-wave theory without anisotropy. The higher magnons would be broadened by the electrons' spin flips.", "The response is on a k-mesh of 1,000 points, with a smearing of 0.1 eV.", "A metal's distant couplings converge slowly. In our test on 142 metals of up to 16 atoms, by the force theorem, a k-mesh 1.5 times as fine, with the couplings faded out by 36 Å, changed the mean-field temperature by a median 1%. It changed those stiffnesses and magnon speeds that we would give as values by a median 3%, and one in ten by over 14%, and it reversed the order's stability against small turns in 9 of the metals."]}, "run_times": {"this_property": ["r²SCAN single point (6 atoms, 5×5×5 k-mesh, spin-polarised, light settings): 8 s on 4 vCPUs (AMD EPYC).", "r²SCAN single point with exchange couplings (6 atoms, 10×10×10 k-mesh, spin-polarised): 8.6 min on 16 vCPUs (Intel Xeon).", "UppASD, classical Heisenberg Monte Carlo temperature scan with the model's ground state and spin waves (2 spins and 1,096 couplings per cell, supercells of some thousands of spins): 9.4 min on 2 vCPUs (AMD EPYC).", "Together these used 2.6 vCPU-hours."]}}